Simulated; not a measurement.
{"material": "Ir(001) on C(111) (diamond structure)", "family": "metal films on covalent crystals", "design": {"metal": "Ir(001)", "substrate": "diamond(111)"}, "interface": "Ir(001) on C(111) (diamond structure)", "metal_structure": "fcc", "model": "A clean film on a clean face, at 0 K. It is strained to a common cell with at least six of its atoms to a layer, and never to a smaller one or a multiple of that, even where the two lattices match, so it usually meets the face at many different sites. The work of adhesion is the work to part them, or twice the metal's surface energy if that is less. The contact angle follows from it by the Young–Dupré equation.", "method": "r²SCAN+rVV10 with PAW at 450 eV, in the DFT code. The learned potential PET-MAD searched for the face's reconstruction and the film's placing, and DFT relaxed the lowest that it found, with the ceramic's lower half held and the film's outer layers rigid. There is no dipole correction. The ceramic's surface energy is for a slab 32 Å thick, with four times the layers of the one under the film and all its atoms free, by r²SCAN+rVV10, with its own PAW datasets and a smooth cutoff centred on 450 eV, with a dipole correction and 0.05 eV of smearing. A slab half as thick gives the same within 1%. Each material's crystal, the ceramic's surface energy, the metal's and an insulator's band edges were calculated once beforehand, and aren't among this design's timed runs. The crystals and edges are from the DFT code, and a surface energy whose method isn't given above is from the DFT code.", "check_against_measurements": {"summary": "This method failed its check. The work of adhesion was compared with published wetting, mostly read at second hand. Nearly all is of liquid drops, whose works were divided by 0.78, the median ratio of the liquids' measured tensions to the calculated surface energies. On 27 pairs, changes were 0.65 J/m² off, where 0.45 was allowed and predicting none gives 0.61, and the values were 0.7 J/m² too high on average, perhaps because the measured faces were oxidised. Changes of metal on one crystal were 0.44 off, against 0.70, and changes of crystal 0.92, against 0.36. The angle was not scored, and the height and the barrier are unchecked. Only six of the listed crystals were compared, and no film of Sb, Bi or a compound.", "properties": {}}, "known_limit": "The work to part is the strained film's, while the metal's surface energy is the unstrained one. The contact angle, the cap on the work of adhesion and any interface energy therefore mix the two, and may be biased where the strain changes the film's area by over 5%, as it does in this cell. The size of that bias wasn't calculated.", "caution": "Some of these results are doubtful; see the notes after them.", "work_of_adhesion_J_per_m2": 2.99, "work_to_part_J_per_m2": 2.99, "work_to_part_before_sides_relax_J_per_m2": 4.13, "work_to_part_by_PET_MAD_J_per_m2": 2.01, "given_back_as_sides_relax_J_per_m2": {"film": 0.29, "ceramic": 0.84}, "contact_angle_degrees": 99, "metal_surface_energy_J_per_m2": 3.55, "ceramic_surface_energy_mean_of_both_faces_J_per_m2": 4.15, "first_layer_above_highest_ceramic_atom_angstrom": 1.9, "first_layer_to_nearest_ceramic_atom": {"Ir–C": {"least_angstrom": 2.05, "mean_angstrom": 2.3, "film_atoms": 11, "film_atoms_near_the_least": 8, "near_means_within_angstrom": 0.35}}, "in_the_top_angstrom_of_a_cell_of_the_bare_face": "4 C", "area_angstrom2": 87.7, "film_principal_strains": [0.0584, 0.0248], "angle_as_laid_between_film_shortest_in_plane_bond_and_face_shortest_repeat_degrees": 34.7, "k_mesh": [3, 3, 1], "electron_barrier_with_HSE06_edges_eV": 4.03, "ceramic_HSE06_gap_on_its_mesh_eV": 5.34, "barrier_range_over_the_middle_atoms_eV": 0.32, "barrier_definition": "The bulk's HSE06 conduction edge, lined up on the electrostatic potential at the slab's middle atoms, less the slab's r²SCAN+rVV10 Fermi level. The range is the span of those atoms' line-ups. That span is between single sites of a thin, relaxed slab, and isn't the mean's error. In 173 test designs the innermost atoms alone moved the mean by at most about 0.25 eV.", "bulk_HSE06_and_r2SCAN_edges_seconds_on_16_CPUs": 7, "structure_relaxed_by_PET_MAD": {"cell_angstrom": [[6.29, -6.537, 0.0], [5.032, 8.715, 0.0], [0.0, 0.0, 25.864]], "elements": ["C", "C", "C", "C", "C", "C", "C", "C", "C", "C", "C", "C", "C", "C", "C", "C", "C", "C", "C", "C", "C", "C", "C", "C", "C", "C", "C", "C", "C", "C", "C", "C", "C", "C", "C", "C", "C", "C", "C", "C", "C", "C", "C", "C", "C", "C", "C", "C", "C", "C", "C", "C", "C", "C", "C", "C", "C", "C", "C", "C", "C", "C", "C", "C", "C", "C", "C", "C", "C", "C", "C", "C", "C", "C", "C", "C", "C", "C", "C", "C", "C", "C", "C", "C", "C", "C", "C", "C", "C", "C", "C", "C", "C", "C", "C", "C", "C", "C", "C", "C", "C", "C", "C", "C", "C", "C", "C", "C", "C", "C", "C", "C", "C", "C", "C", "C", "C", "C", "C", "C", "C", "C", "C", "C", "C", "C", "C", "C", "Ir", "Ir", "Ir", "Ir", "Ir", "Ir", "Ir", "Ir", "Ir", "Ir", "Ir", "Ir", "Ir", "Ir", "Ir", "Ir", "Ir", "Ir", "Ir", "Ir", "Ir", "Ir", "Ir", "Ir", "Ir", "Ir", "Ir", "Ir", "Ir", "Ir", "Ir", "Ir", "Ir", "Ir", "Ir", "Ir", "Ir", "Ir", "Ir", "Ir", "Ir", "Ir", "Ir", "Ir"], "positions_angstrom": [[3.088, 1.123, 5.502], [4.346, 3.302, 5.502], [5.604, 5.48, 5.502], [1.83, -1.056, 5.502], [6.862, -1.056, 5.502], [8.12, 1.123, 5.502], [9.378, 3.302, 5.502], [5.604, -3.235, 5.502], [5.7, 1.068, 6.195], [6.958, 3.247, 6.195], [3.184, -3.29, 6.195], [4.442, -1.111, 6.195], [3.184, 5.425, 6.195], [4.442, 7.604, 6.195], [0.668, 1.068, 6.195], [1.926, 3.247, 6.195], [1.863, 0.378, 5.5], [3.121, 2.557, 5.5], [4.379, 4.736, 5.5], [5.637, 6.915, 5.5], [5.637, -1.801, 5.5], [6.895, 0.378, 5.5], [8.153, 2.557, 5.5], [4.379, -3.98, 5.5], [4.274, 0.439, 6.2], [5.532, 2.618, 6.2], [6.79, 4.796, 6.2], [3.016, -1.74, 6.2], [8.048, -1.74, 6.2], [9.306, 0.439, 6.2], [10.564, 2.618, 6.2], [6.79, -3.919, 6.2], [1.195, 0.762, 7.734], [2.453, 2.941, 7.734], [3.711, 5.12, 7.734], [4.969, 7.299, 7.734], [4.969, -1.416, 7.734], [6.227, 0.762, 7.734], [7.485, 2.941, 7.734], [3.711, -3.595, 7.734], [3.811, 0.705, 7.754], [5.069, 2.884, 7.754], [6.327, 5.063, 7.754], [2.553, -1.474, 7.754], [7.585, -1.474, 7.754], [8.843, 0.705, 7.754], [10.101, 2.884, 7.754], [6.327, -3.652, 7.754], [0.0, 0.0, 8.259], [1.258, 2.179, 8.259], [2.516, 4.358, 8.259], [3.774, 6.537, 8.259], [3.774, -2.179, 8.259], [5.032, 0.0, 8.259], [6.29, 2.179, 8.259], [7.548, 4.358, 8.259], [2.516, 0.0, 8.259], [3.774, 2.179, 8.259], [5.032, 4.358, 8.259], [6.29, 6.537, 8.259], [6.29, -2.179, 8.259], [7.548, 0.0, 8.259], [8.806, 2.179, 8.259], [5.032, -4.358, 8.259], [-0.003, 0.002, 9.907], [1.257, 2.179, 9.908], [2.512, 4.36, 9.909], [3.768, 6.541, 9.908], [3.773, -2.179, 9.911], [5.03, 0.002, 9.914], [6.286, 2.182, 9.912], [7.541, 4.362, 9.911], [2.512, 0.002, 9.745], [3.77, 2.183, 9.748], [5.02, 4.364, 9.745], [6.282, 6.542, 9.746], [6.283, -2.173, 9.737], [7.54, 0.003, 9.739], [8.795, 2.187, 9.736], [5.025, -4.355, 9.738], [2.572, 1.42, 10.316], [3.818, 3.604, 10.328], [5.076, 5.786, 10.318], [1.309, -0.754, 10.322], [6.337, -0.753, 10.321], [7.596, 1.423, 10.309], [8.852, 3.608, 10.314], [5.088, -2.938, 10.306], [4.987, 1.481, 10.354], [6.237, 3.664, 10.341], [7.498, 5.838, 10.348], [3.731, -0.702, 10.345], [8.758, -0.699, 10.346], [10.01, 1.485, 10.33], [6.244, -5.061, 10.339], [7.5, -2.875, 10.334], [1.939, 1.829, 12.627], [3.226, 3.995, 12.811], [4.48, 6.221, 12.71], [0.685, -0.365, 12.733], [5.732, -0.472, 12.816], [6.972, 1.767, 12.687], [8.214, 3.896, 12.732], [4.434, -2.618, 12.608], [4.515, 1.741, 11.854], [5.744, 3.943, 11.854], [7.018, 6.106, 11.849], [3.247, -0.433, 11.856], [8.288, -0.418, 11.835], [9.526, 1.773, 11.826], [5.766, -4.775, 11.835], [7.033, -2.594, 11.823], [0.616, 1.173, 12.727], [1.859, 3.305, 12.689], [3.099, 5.544, 12.815], [4.395, 7.689, 12.606], [4.351, -1.15, 12.709], [5.605, 1.077, 12.808], [6.89, 3.241, 12.619], [3.113, -3.279, 12.732], [3.082, 1.129, 11.848], [4.311, 3.332, 11.848], [5.58, 5.505, 11.849], [1.809, -1.034, 11.844], [6.83, -1.046, 11.83], [8.086, 1.13, 11.816], [9.352, 3.312, 11.829], [5.593, -3.237, 11.82], [11.288, 0.915, 14.568], [8.862, -6.52, 14.873], [7.635, -4.123, 14.557], [10.052, -2.762, 14.84], [12.565, -1.474, 14.874], [15.177, -0.196, 14.572], [11.375, -5.231, 14.839], [13.804, -3.858, 14.545], [10.089, 3.624, 14.846], [12.577, -7.698, 14.781], [8.848, -0.3, 14.782], [9.43, 1.74, 16.555], [11.952, 2.887, 16.566], [5.7, -3.198, 16.556], [8.142, -2.088, 16.564], [10.723, -0.804, 16.617], [13.224, 0.362, 16.618], [9.45, -4.618, 16.622], [11.974, -3.378, 16.623], [14.504, -2.168, 16.564], [10.7, -7.192, 16.617], [13.281, -5.906, 16.56], [11.34, 1.054, 18.447], [8.824, -6.473, 18.447], [7.566, -3.898, 18.447], [10.082, -2.71, 18.447], [12.598, -1.521, 18.447], [15.114, -0.333, 18.447], [11.34, -5.284, 18.447], [13.856, -4.096, 18.447], [10.082, 3.629, 18.447], [12.598, -7.86, 18.447], [8.824, -0.134, 18.447], [9.453, 1.747, 20.364], [11.969, 2.936, 20.364], [5.679, -3.205, 20.364], [8.195, -2.016, 20.364], [10.711, -0.828, 20.364], [13.227, 0.361, 20.364], [9.453, -4.591, 20.364], [11.969, -3.403, 20.364], [14.485, -2.214, 20.364], [10.711, -7.166, 20.364], [13.227, -5.978, 20.364]]}, "structure_relaxed_by_DFT": {"cell_angstrom": [[6.29, -6.537, 0.0], [5.032, 8.715, 0.0], [0.0, 0.0, 25.864]], "elements": ["C", "C", "C", "C", "C", "C", "C", "C", "C", "C", "C", "C", "C", "C", "C", "C", "C", "C", "C", "C", "C", "C", "C", "C", "C", "C", "C", "C", "C", "C", "C", "C", "C", "C", "C", "C", "C", "C", "C", "C", "C", "C", "C", "C", "C", "C", "C", "C", "C", "C", "C", "C", "C", "C", "C", "C", "C", "C", "C", "C", "C", "C", "C", "C", "C", "C", "C", "C", "C", "C", "C", "C", "C", "C", "C", "C", "C", "C", "C", "C", "C", "C", "C", "C", "C", "C", "C", "C", "C", "C", "C", "C", "C", "C", "C", "C", "C", "C", "C", "C", "C", "C", "C", "C", "C", "C", "C", "C", "C", "C", "C", "C", "C", "C", "C", "C", "C", "C", "C", "C", "C", "C", "C", "C", "C", "C", "C", "C", "Ir", "Ir", "Ir", "Ir", "Ir", "Ir", "Ir", "Ir", "Ir", "Ir", "Ir", "Ir", "Ir", "Ir", "Ir", "Ir", "Ir", "Ir", "Ir", "Ir", "Ir", "Ir", "Ir", "Ir", "Ir", "Ir", "Ir", "Ir", "Ir", "Ir", "Ir", "Ir", "Ir", "Ir", "Ir", "Ir", "Ir", "Ir", "Ir", "Ir", "Ir", "Ir", "Ir", "Ir"], "positions_angstrom": [[3.088, 1.123, 5.502], [4.346, 3.302, 5.502], [5.604, 5.48, 5.502], [1.83, -1.056, 5.502], [6.862, -1.056, 5.502], [8.12, 1.123, 5.502], [9.378, 3.302, 5.502], [5.604, -3.235, 5.502], [5.7, 1.068, 6.195], [6.958, 3.247, 6.195], [3.184, -3.29, 6.195], [4.442, -1.111, 6.195], [3.184, 5.425, 6.195], [4.442, 7.604, 6.195], [0.668, 1.068, 6.195], [1.926, 3.247, 6.195], [1.863, 0.378, 5.5], [3.121, 2.557, 5.5], [4.379, 4.736, 5.5], [5.637, 6.915, 5.5], [5.637, -1.801, 5.5], [6.895, 0.378, 5.5], [8.153, 2.557, 5.5], [4.379, -3.98, 5.5], [4.274, 0.439, 6.2], [5.532, 2.618, 6.2], [6.79, 4.796, 6.2], [3.016, -1.74, 6.2], [8.048, -1.74, 6.2], [9.306, 0.439, 6.2], [10.564, 2.618, 6.2], [6.79, -3.919, 6.2], [1.195, 0.762, 7.734], [2.453, 2.941, 7.734], [3.711, 5.12, 7.734], [4.969, 7.299, 7.734], [4.969, -1.416, 7.734], [6.227, 0.762, 7.734], [7.485, 2.941, 7.734], [3.711, -3.595, 7.734], [3.811, 0.705, 7.754], [5.069, 2.884, 7.754], [6.327, 5.063, 7.754], [2.553, -1.474, 7.754], [7.585, -1.474, 7.754], [8.843, 0.705, 7.754], [10.101, 2.884, 7.754], [6.327, -3.652, 7.754], [0.0, 0.0, 8.259], [1.258, 2.179, 8.259], [2.516, 4.358, 8.259], [3.774, 6.537, 8.259], [3.774, -2.179, 8.259], [5.032, 0.0, 8.259], [6.29, 2.179, 8.259], [7.548, 4.358, 8.259], [2.516, 0.0, 8.259], [3.774, 2.179, 8.259], [5.032, 4.358, 8.259], [6.29, 6.537, 8.259], [6.29, -2.179, 8.259], [7.548, 0.0, 8.259], [8.806, 2.179, 8.259], [5.032, -4.358, 8.259], [-0.001, 0.0, 9.901], [1.258, 2.18, 9.903], [2.515, 4.359, 9.905], [3.769, 6.538, 9.904], [3.773, -2.179, 9.907], [5.032, 0.001, 9.909], [6.286, 2.18, 9.909], [7.543, 4.361, 9.906], [2.512, 0.003, 9.741], [3.769, 2.183, 9.744], [5.02, 4.363, 9.743], [6.281, 6.541, 9.741], [6.284, -2.173, 9.734], [7.539, 0.002, 9.737], [8.794, 2.185, 9.732], [5.024, -4.355, 9.732], [2.571, 1.42, 10.318], [3.821, 3.603, 10.325], [5.077, 5.783, 10.319], [1.312, -0.755, 10.319], [6.338, -0.754, 10.319], [7.596, 1.42, 10.31], [8.854, 3.606, 10.309], [5.089, -2.938, 10.306], [4.986, 1.48, 10.351], [6.237, 3.662, 10.345], [7.496, 5.838, 10.345], [3.73, -0.701, 10.345], [8.758, -0.701, 10.344], [10.01, 1.484, 10.331], [6.242, -5.06, 10.333], [7.501, -2.874, 10.335], [1.929, 1.82, 12.622], [3.233, 3.982, 12.796], [4.478, 6.216, 12.698], [0.687, -0.373, 12.713], [5.734, -0.468, 12.804], [6.981, 1.768, 12.684], [8.226, 3.898, 12.705], [4.441, -2.617, 12.594], [4.521, 1.738, 11.853], [5.752, 3.939, 11.856], [7.025, 6.102, 11.842], [3.255, -0.439, 11.853], [8.292, -0.423, 11.837], [9.53, 1.768, 11.822], [5.774, -4.782, 11.824], [7.037, -2.6, 11.824], [0.611, 1.162, 12.705], [1.86, 3.294, 12.687], [3.106, 5.529, 12.803], [4.4, 7.678, 12.596], [4.361, -1.154, 12.702], [5.608, 1.079, 12.795], [6.909, 3.241, 12.622], [3.12, -3.282, 12.715], [3.086, 1.124, 11.85], [4.315, 3.326, 11.846], [5.583, 5.502, 11.847], [1.813, -1.039, 11.835], [6.835, -1.05, 11.831], [8.092, 1.127, 11.816], [9.354, 3.309, 11.818], [5.601, -3.241, 11.814], [11.291, 0.936, 14.545], [8.861, -6.523, 14.822], [7.642, -4.103, 14.549], [10.066, -2.747, 14.814], [12.572, -1.487, 14.821], [15.173, -0.231, 14.544], [11.366, -5.265, 14.815], [13.788, -3.904, 14.543], [10.089, 3.62, 14.773], [12.577, -7.72, 14.758], [8.855, -0.292, 14.758], [9.45, 1.745, 16.516], [11.949, 2.867, 16.506], [5.692, -3.218, 16.514], [8.139, -2.116, 16.493], [10.737, -0.802, 16.549], [13.232, 0.352, 16.573], [9.45, -4.622, 16.554], [11.983, -3.389, 16.552], [14.518, -2.168, 16.506], [10.697, -7.21, 16.548], [13.294, -5.895, 16.493], [11.345, 1.045, 18.376], [8.829, -6.482, 18.376], [7.571, -3.907, 18.376], [10.087, -2.718, 18.376], [12.603, -1.53, 18.376], [15.119, -0.341, 18.376], [11.345, -5.293, 18.376], [13.861, -4.105, 18.376], [10.087, 3.62, 18.376], [12.603, -7.868, 18.376], [8.829, -0.143, 18.376], [9.458, 1.738, 20.293], [11.974, 2.927, 20.293], [5.684, -3.213, 20.293], [8.2, -2.025, 20.293], [10.716, -0.836, 20.293], [13.232, 0.352, 20.293], [9.458, -4.6, 20.293], [11.974, -3.412, 20.293], [14.49, -2.223, 20.293], [10.716, -7.175, 20.293], [13.232, -5.986, 20.293]]}, "notes_on_the_results": {"warnings": ["The ceramic's top, from which the height is taken, is at its highest C, and 0.25 Å above the bare face's. Of the atoms in its outer 1 Å, 12 of 32 C have risen by 0.13 to 0.25 Å. The rest have kept their heights within 0.1 Å.", "The film lies on a thinner slab than the surface energy is for, and wasn't tried on a thicker one."]}, "run_times": ["search of a film's placings with PET-MAD (172 atoms): 105 s on 16 vCPUs (Intel Xeon).", "r²SCAN+rVV10 relaxation of a slab, 5 runs (44 to 172 atoms): 60 to 462 s each on 16 vCPUs (AMD EPYC).", "r²SCAN+rVV10 levels of a slab (172 atoms): 188 s on 16 vCPUs (Intel Xeon)."]}